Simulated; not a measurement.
{"formula": "Ba2Zn5Ge3", "space_group": "Ibam", "property": "orbital make-up of the electronic states", "method": {"name": "r²SCAN, with Löwdin's projections of the states", "program": "our DFT code", "known_error": "In our tests on 61 crystals, our DFT code and VASP agreed within 0.05 eV on a centre and 1 point on a share nine times in ten, but another choice of orbitals often changes a share by 10 to 60% of itself, and typically moves a centre by 0.1 eV, or by 0.3 for an early metal's d and 0.7 for a metal's p."}, "notes": ["Our DFT code projects the states on free atoms' orbitals, made orthogonal by Löwdin's method, and our own script averages over energy, so counts and shares are approximate.", "A shell's centre is the mean energy of the middle 80% of its filled states, over all its element's atoms, and its marks are the means around their 10% and 90% points. Its count includes its share of the bonds, so a formally empty shell has one too.", "In our tests against measurement (in arXiv:1505.05245 and arXiv:2007.11150), r²SCAN put the d states of Zn and Cd 1.6 to 3.2 eV too high.", "Energies are from the Fermi level, and states are counted down to −17 eV. A shell may have gaps between its marks, so its centre is a mean and needn't be a level. Weight in a distant band can pull a mark far out, and the centre too.", "Densities of states are of both spins, and are converged to about 5%, except beside narrow peaks and in dips. Those at the Fermi level are averaged over about 0.1 eV, so beside a steep edge they take in its tail.", "The rest of the states lies in shells that aren't named, such as most elements' outer s, or in no orbital, as between the atoms. Most metals' empty p shells aren't projected on, so their neighbours' counts and shares take in part of that weight.", "The empty d shell of Ba is projected on for the shares, and not for the counts.", "The d shell of Ba is wide enough to take in part of the neighbours' states, so its weight at the Fermi level can be too high.", "These states are calculated without spin–orbit coupling, which would split Ba 5p."], "values": {"filled_shells": {"Ba 5p": {"electrons_per_atom": 6.0, "centre_eV": -13.49, "lower_mark_eV": -13.7, "upper_mark_eV": -12.4}, "Zn 3d": {"electrons_per_atom": 10.0, "centre_eV": -7.47, "lower_mark_eV": -7.8, "upper_mark_eV": -7.1}, "Ge 4s": {"electrons_per_atom": 1.7, "centre_eV": -8.35, "lower_mark_eV": -10.2, "upper_mark_eV": -3.7}, "Ge 4p": {"electrons_per_atom": 4.0, "centre_eV": -2.48, "lower_mark_eV": -6.3, "upper_mark_eV": -0.7}}, "states_at_the_fermi_level_per_eV_per_atom": 0.3, "mean_states_per_eV_per_atom_in_ranges_from_the_fermi_level": {"−1.5 to 0 eV": 0.41, "−0.3 to 0 eV": 0.25, "0 to 0.3 eV": 0.27, "0 to 1.5 eV": 0.25}, "shares_at_the_fermi_level_percent": {"Ge 4p": 38, "Ba 5d": 24, "Ge 4s": 3, "Zn 3d": 2, "the rest": 34}, "states_at_the_fermi_level_per_eV_per_atom_of_its_element": {"Ba 5d": 0.36, "Zn 3d": 0.009, "Ge 4s": 0.031, "Ge 4p": 0.38}}, "structure": {"cell": {"a": 10.744, "b": 12.753, "c": 6.286}, "sites": [["Ba", "8j", 0.2423, 0.3759, 0], ["Zn", "4a", 0, 0, 0.25], ["Zn", "8g", 0, 0.2372, 0.25], ["Zn", "8j", 0.1196, 0.6275, 0], ["Ge", "4b", 0.5, 0, 0.25], ["Ge", "8j", 0.1346, 0.1236, 0]], "relaxed_in": "r²SCAN", "starting_structure": "a calculated one from the Alexandria database"}, "ground_state": {"method": "r²SCAN", "program": "our DFT code", "energy_above_hull_meV_per_atom": 16, "magnetic_order": "none"}, "notes_on_the_results": {"notes": ["Within 1.5 eV of the Fermi level the density of states, per eV and atom and averaged over about 0.1 eV, is highest (0.58) at −1.00 eV. It stays above half of that from −2.43 to −0.53 eV, which reaches beyond those 1.5 eV. Within 1.5 eV of the Fermi level it is lowest (0.18) at +0.80 eV."]}, "run_times": {"this_property": ["Our DFT code, r²SCAN single point with density of states, 2 runs (20 atoms, 7×7×7 k-mesh, 12×12×12 k-mesh for the density of states): 2.1 to 2.4 min each on 16 vCPUs (AMD EPYC).", "Of these, the runs added for the analysis of the shells (methods run: r²SCAN) used 38 vCPU-minutes.", "Of these, the runs added for the analysis of the Fermi level (methods run: r²SCAN) used 33 vCPU-minutes.", "A calculation may also rest on runs that weren't added for it."]}}